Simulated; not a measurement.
{"formula": "ZrMnSi2", "space_group": "Immm", "property": "surface energy and work function", "of": {"face": "(0 0 1)", "terminations": ["Si, with Si at 0.16 Å and 4 Mn at 0.83 Å beneath it as cut", "ZrSi2, with 2 Zr at 0.78 Å beneath it as cut"]}, "method": {"name": "r²SCAN on a slab", "program": "dft", "known_error": "In our r²SCAN tests on four faces of Fe and Ni, work functions were 0.25 to 1.0 eV too low, and Fe's mean surface energy matched measurement; other magnets' are untested."}, "notes": ["The slab was started in the crystal's magnetic order, and no other was tried at the face.", "The surface stress is rough: in our test on one face of a metal, it went from 0.8 to 1.9 N/m with the mesh and the thickness.", "The moments are sizes, for each element's outermost atoms, however deep those lie. Each is within a sphere whose radius is about 0.4 of its atom's shortest bond, so a change in that bond at the face changes the value by that alone.", "The cut breaks 19.6 Zr–Mn (3.00 to 3.03 Å), 17.1 Zr–Si (2.73 to 2.86 Å) and 9.8 Mn–Si (2.47 Å) bonds per nm², for the two new faces together.", "The slab's two sides differ, so its energy and stress are their means, and any pair of numbers is in the order of the terminations.", "The slab is bare and stoichiometric. A learned potential (PET-OMat) chose its cut and starting positions, from which r²SCAN relaxed it, with its middle held. A reconstruction may have been missed, and no other thickness was tried.", "The remaining notes are on the crystal's structure and ground state.", "r²SCAN can give a metal moments that are too large, or that the real one lacks, and can choose the wrong order."], "values": {"mean_surface_energy_J_per_m2": 1.98, "work_function_eV": [4.81, 4.12], "mean_tensile_surface_stress_averaged_over_directions_N_per_m": 1.0, "outer_atoms_move_out_from_slab_middle_A": [{"Si": -0.03}, {"Si": -0.04, "Zr": -0.08}], "moment_within_spheres_of_topmost_atoms_μB": [{"Mn": 2.79}, {"Mn": 2.39}], "their_moment_within_spheres_in_the_crystal_μB": [{"Mn": 2.25}, {"Mn": 2.45}]}, "structure": {"cell": {"a": 5.163, "b": 7.913, "c": 17.412}, "sites": [["Zr", "4i", 0, 0, 0.1408], ["Zr", "8l", 0, 0.2571, 0.4055], ["Mn", "4g", 0, 0.2518, 0], ["Mn", "8k", 0.25, 0.25, 0.25], ["Si", "4e", 0.2593, 0, 0], ["Si", "4f", 0.2601, 0.5, 0], ["Si", "4i", 0, 0, 0.2977], ["Si", "4j", 0.5, 0, 0.2117], ["Si", "8l", 0, 0.3518, 0.1384]], "relaxed_in": "r²SCAN", "starting_structure": "a measured one from the Crystallography Open Database", "slab": {"atoms": 48, "thickness_A": 17.4, "surface_cell": {"a": 5.16, "b": 7.91, "gamma": 90.0}}}, "ground_state": {"method": "r²SCAN", "program": "dft", "energy_above_hull_meV_per_atom": 8, "magnetic_order": "antiferromagnetic"}, "notes_on_the_results": {"notes": ["Another cut of this face gives 2.07 J/m², as the mean of its two sides."]}, "run_times": {"this_property": ["The learned potential PET-OMat, first guess at the structure, which DFT may not use (48 atoms): 10 s on 4 vCPUs (Intel Xeon).", "The learned potential PET-OMat, screening and relaxations of candidate slabs, 4 runs: from 2.6 min (at most 96 atoms, 1 face) to 3.9 min (at most 160 atoms, 5 faces) on 16 vCPUs, summing to 12 min.", "r²SCAN relaxation in a fixed cell (144 atoms, 10 k-points, spin-polarised, cell with vacuum, 6 steps): 6.3 min on 32 vCPUs (AMD EPYC).", "r²SCAN relaxation in a fixed cell, 4 runs (spin-polarised, cell with vacuum): from 4.0 min (48 atoms, 35 k-points, 7 steps) to 8.8 min (96 atoms, 14 k-points, 6 steps) on 16 vCPUs (AMD EPYC), summing to 26 min.", "r²SCAN single point, 6 runs (spin-polarised): from 2.8 min (48 atoms, 297 k-points) to 11 min (144 atoms, 21 k-points, cell with vacuum) on 16 vCPUs (AMD EPYC), summing to 34 min.", "r²SCAN single point (48 atoms, 357 k-points, spin-polarised): 3.2 min on 16 vCPUs (AMD EPYC).", "r²SCAN single point (48 atoms, 308 k-points, spin-polarised): 7 s on one H100 GPU.", "Together these used 23 vCPU-hours and 7 s of an H100.", "These runs were for 5 cuts of its faces together."]}}